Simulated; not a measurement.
{"formula": "Cs2RhOCl5", "space_group": "Cmcm", "property": "dielectric response", "method": {"name": "r²SCAN+rVV10 finite displacements for the vibrations and the Born charges, by forces and Berry phases, and HSE06 perturbation theory for the electronic permittivity, at 0 K, in its magnetic order and averaged over that order's domains", "program": "dft", "known_error": "In our tests of this method on magnetic insulators in which HSE06 gave a value, most of them with a U, the electronic permittivity was typically 5% from the measured one (12 crystals, whose mean errors reached 10%), and the static one typically 7% (15, many measured at room temperature, whose mean errors reached 21%), but no tested crystal had a moment on a 4d or 5d metal."}, "notes": ["Perturbation theory here doesn't take r²SCAN with spin, so the electronic permittivity is HSE06's, on the same structure.", "The indices and the reflectance, at normal incidence, hold well below the gap and above the vibrations, and the polarisability is by Clausius and Mossotti's relation. A single permittivity is a mean over directions, and the single index and the reflectance follow from the mean electronic permittivity. The principal indices are listed lowest first, and the birefringence is their spread.", "Tensors have x along a and y in the plane of a and b, and a Born tensor is that of the atom at its site's listed position, with a row for each direction of the field. An element's sites are numbered in the structure's order.", "The listed frequencies are harmonic, at Γ and transverse, with each degenerate set given once. Stability away from Γ wasn't calculated.", "The remaining notes are on the crystal's structure and ground state.", "Without a U, the gap in r²SCAN+rVV10 of a compound with moments on an open d shell can be several times too narrow.", "r²SCAN+rVV10 can choose the wrong magnetic order, or give one to a crystal that really has none."], "caution": "The crystal's structure or ground state is in some doubt; see the notes after the results.", "values": {"static_permittivity": 6.07, "electronic_permittivity": 3.3, "ionic_permittivity": 2.77, "refractive_index": 1.82, "principal_refractive_indices": [1.781, 1.822, 1.846], "birefringence": 0.064, "reflectance_below_the_gap": 0.084, "electronic_polarisability_Å3_per_formula_unit": 25.4, "static_permittivity_tensor": [[6.5, 0, 0], [0, 5.19, 0], [0, 0, 6.53]], "electronic_permittivity_tensor": [[3.41, 0, 0], [0, 3.17, 0], [0, 0, 3.32]], "born_charges_e": [{"site": "Cs1", "mean": 1.48, "tensor": [[1.61, 0, 0], [0, 1.49, 0], [0, 0, 1.35]]}, {"site": "Cs2", "mean": 1.35, "tensor": [[1.35, 0, 0], [0, 1.33, 0], [0, 0, 1.37]]}, {"site": "Rh", "mean": 2.38, "tensor": [[2.63, 0, 0], [0, 1.94, 0], [0, 0, 2.58]]}, {"site": "O", "mean": -0.51, "tensor": [[-0.39, 0, 0], [0, -0.82, 0], [0, 0, -0.31]]}, {"site": "Cl1", "mean": -1.13, "tensor": [[-0.73, 0, 0], [0, -2.06, 0], [0, 0, -0.59]]}, {"site": "Cl2", "mean": -0.89, "tensor": [[-1.12, -0.12, 0.69], [-0.11, -0.47, 0.06], [0.63, 0.08, -1.1]]}], "infrared_active_frequencies_cm-1": [50, 51, 61, 65, 69, 80, 82, 98, 141, 154, 167, 180, 182, 187, 230, 240, 265, 312, 314, 317, 780], "permittivity_that_each_adds": [0.39, 0.38, 0.31, 0.16, 0.1, 0.2, 0.42, 0.31, 0.0, 0.0, 0.0, 0.0, 0.0, 0.02, 0.01, 0.01, 0.11, 0.17, 0.01, 0.15, 0.01], "other_optical_frequencies_cm-1": [26, 39, 48, 48, 55, 56, 67, 76, 79, 81, 83, 84, 85, 139, 140, 148, 153, 165, 178, 180, 190, 229, 244, 255, 285, 285, 309, 315, 322, 778], "highest_polar_longitudinal_frequency_cm-1": 782}, "structure": {"cell": {"a": 7.13, "b": 16.374, "c": 8.41}, "sites": [["Cs", "4c", 0, 0.0315, 0.25], ["Cs", "4c", 0, 0.7292, 0.25], ["Rh", "4c", 0, 0.3896, 0.25], ["O", "4c", 0, 0.497, 0.25], ["Cl", "4c", 0, 0.2431, 0.25], ["Cl", "16h", 0.2337, 0.3838, 0.0526]], "relaxed_in": "r²SCAN+rVV10", "starting_structure": "a calculated one from the Materials Project"}, "ground_state": {"method": "r²SCAN+rVV10", "program": "dft", "energy_above_hull_meV_per_atom": 65, "magnetic_order": "antiferromagnetic"}, "notes_on_the_results": {"notes": ["Of the 2.77 that the ions add to the mean permittivity, 0.42 comes from the vibration at 82 cm⁻¹ (kinetic energy 60% Cs, 20% Cl and 17% Rh), 0.39 from that at 50 cm⁻¹ (80% Cs and 18% Cl) and 0.38 from that at 51 cm⁻¹ (68% Cs and 21% Cl). The polar vibrations' mean frequency, weighted by what each adds and taken over inverse squares, is 69 cm⁻¹.", "The lowest optical vibration's kinetic energy is 60% Cs and 36% Cl, and the highest one's 87% O and 13% Rh.", "The structure's symmetry forbids piezoelectricity.", "For comparison, the crystal was relaxed again and calculated wholly in PBEsol, with a U of 3.5 eV on Rh, without dispersion forces. Its volume there is 0.6% larger. Its gap on the k-mesh is then 1.17 eV. That gives a mean electronic permittivity of 3.82 and a static one of 8.04, with the lowest vibration at 24 cm⁻¹. That relaxation, and any run in PBEsol with phonons or Berry phases, count in this record's times, but not in its values.", "The remaining notes are on the crystal's structure and ground state.", "The ground state leaves out spin–orbit coupling, which is strong on Rh, and can change or remove the moments, and with them the order and any gap."]}, "run_times": {"this_property": ["r²SCAN+rVV10 finite-difference Γ-point phonons with their ground state (36 atoms, 18 k-points, spin-polarised): 13 min on 16 vCPUs (AMD EPYC).", "r²SCAN+rVV10 single point with Berry-phase polarisation, 33 runs (36 atoms, 48 k-points, spin-polarised): 35 s to 2.0 min each on 16 vCPUs (AMD EPYC), summing to 46 min.", "HSE06 single point (36 atoms, 9 k-points, spin-polarised): 80 s on 16 vCPUs (AMD EPYC).", "HSE06 DFPT permittivity and Born charges with their ground state (36 atoms, 9 k-points, further k-points of its own for the field's response, spin-polarised): 13 min on 32 vCPUs (AMD EPYC).", "PBEsol+U single point, 3 runs (36 atoms, spin-polarised): from 13 s (12 k-points) to 32 s (48 k-points) on 16 vCPUs (AMD EPYC), summing to 59 s.", "PBEsol+U search for the lowest filling of the orbitals (36 atoms, 4 k-points, spin-polarised, light settings): 18 s on 4 vCPUs (AMD EPYC).", "PBEsol+U relaxation (36 atoms, 12 k-points, spin-polarised, 5 steps): 24 s on 16 vCPUs (AMD EPYC).", "PBEsol+U single point with band energies, 2 runs (36 atoms, 48 k-points, spin-polarised): 52 s (bands at 28 k-points) and 69 s (bands at 44 k-points) on 16 vCPUs (AMD EPYC).", "PBEsol+U DFPT Γ-point phonons, permittivity and Born charges with their ground state (36 atoms, 24 k-points, further k-points of its own for the field's response, spin-polarised): 8.5 min on 16 vCPUs (AMD EPYC).", "Together these used 26 vCPU-hours."]}}